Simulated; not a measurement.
{"fragment": "OH", "formula": "HO", "covered_by": "Si*, 24 in the cell, or 17.7 a nm²", "face": "Mo₃Si(110)", "about": "Part of a network of reactions for the thermal atomic layer deposition of Mo3Si on itself. The slab was cut from the crystal at rev-vdW-DF2's lattice (a = 4.891 Å), and is 6.7 Å thick, with its lowest 44% of atoms held and Si outermost. In rev-vdW-DF2 it had the lowest surface energy of 15 endings of 5 low-index faces that aren't polar, each in its smallest cell, at chemical potentials midway between those of the film's equilibria with its two neighbouring solids. In rev-vdW-DF2's tests of this slab with Cl, CO and an adatom, a finer k-mesh than the energies' moved an energy of adsorption by up to 0.008 eV (0.5%), a wider cell (where the site was the same) by 0.005 eV (0.3%), and more held layers by 0.05 eV (3.1%), where the percentages are of those energies' mean size.", "method": "Plane-wave PAW DFT in our DFT code. rev-vdW-DF2 made the structures and vibrations, from starts that learned potentials proposed, and r²SCAN+rVV10, optB88-vdW and RPBE are single points on those structures. optB88-vdW is close kin to rev-vdW-DF2, so their agreement shows little. RPBE has no dispersion, so it binds large fragments too weakly, to the slab and to each other. A star marks what is adsorbed. Energies are electronic, with no zero-point energy unless they say so. PET-MAD ran with D3 dispersion. The slab is Mo48Si24, with its lowest 32 atoms held, in a cell of 1.35 nm² by 25 Å, with a dipole correction. Its k-mesh is 2×2 shifted for structures and 3×3 shifted for energies, which are extrapolated from a Gaussian smearing of 0.2 eV. Each energy had a search for lower electronic states. rev-vdW-DF2's also tested for a magnet, and the other methods have spin only where it found one. In a bond or a structure the slab's atoms are marked (s) and the layer's (l), and z is from the slab's highest atom under the layer alone. Atoms count as bonded within 1.22 times the sum of their covalent radii plus 0.1 Å, and hollows of different stacking aren't told apart. Wavenumbers are with the slab held still, so by the reduced mass the stretch of a bond to one of its atoms is too low, by up to about half where that atom is much the lighter. The layer is held still too, so the stretch of a heavy atom's bond to one of its light atoms can be several times too low. The layer serves as the surface. Its atoms stay near their places in the lowest arrangement found in which all touch the slab, and none of the slab's moves by over about 1.8 Å. Each energy is taken against that layer alone. Whatever the equation names is added to the whole layer. Whether such a layer would form, or last at a process's temperature, isn't tested here.", "the_layer_alone_in_rev-vdW-DF2": {"copies_by_their_bonds": {"Si to 1 Si": 7, "Si to 3 Mo and 2 Si": 5, "Si to 2 Mo and 2 Si": 4, "Si to 1 Mo": 3, "Si to 2 Mo and 1 Si": 2, "Si to 3 Mo and 1 Si": 2, "Si to 3 Mo and 3 Si": 1}, "contacts_of_bonding_length_between_copies": {"Si–Si": 40}}, "known_errors": ["Against 9 binding energies of H, O and small molecules on Ru, Rh and Ir, derived from measurements, the mean absolute error was 0.33 eV (29% of the mean size) in rev-vdW-DF2, 0.49 (43%) in r²SCAN+rVV10, 0.33 (29%) in optB88-vdW and 0.29 (25%) in RPBE. In rev-vdW-DF2, all of them were too strong. RPBE's error is mostly that of NH₃ and two alkanes, which it binds too weakly or not at all. In rev-vdW-DF2, 7 differences between them of over 0.2 eV (0.61 on average) were 25% off, and 100% had the right sign. So rev-vdW-DF2 missed our pass mark (0.2 eV and 25%, with differences under 50% off and 85% right in sign). Trends between faces are barely tested. No measured case had a halogen, a precursor or a large ligand, or was on Mo or a compound.", "That check is of clean faces. Among spectators only two values were checked, water's binding among O on Ru and CO's barrier to burning among O on Rh (with 0.44 of a layer, against the measured 0.5), and the mean absolute error was 0.18 eV (20% of the mean size) in rev-vdW-DF2, 0.33 (37%) in r²SCAN+rVV10, 0.18 (21%) in optB88-vdW and 0.27 (30%) in RPBE. These are too few for a pass.", "A lower arrangement may exist. A fragment that is no step's reactant has seldom had such a start.", "Of 161 random states and tops on covered faces, a search twice as long from another seed found one lower by over 0.1 eV for 29 (18%), by 1.12 eV at most, and only a higher one for 25. It found one for 1 of the 2 that had none.", "In 14 random cases with no spin in the narrower cells, VASP's r²SCAN+rVV10 gave the saddles' heights over their two ends within 0.008 eV of this program's on average (1.0% of their mean size), and 0.04 eV at worst."], "search": "The learned potential PET-MAD relaxed 32 starts, and then 16 changes to the lowest. Another learned potential relaxed the lowest again, with more starts. DFT relaxed 4 of the proposed structures.", "reaction": "H2O(g) → OH* + 0.5 H2(g)", "its_energy_eV": {"covered": {"rev-vdW-DF2": -1.11, "r²SCAN+rVV10": -1.29, "optB88-vdW": -1.17, "RPBE": -0.82, "range": "0.47 eV, 43% of their mean size (0.18 eV without RPBE)", "signs": "agree"}, "clean": {"rev-vdW-DF2": -0.79, "r²SCAN+rVV10": -0.83, "optB88-vdW": -0.86, "RPBE": -0.53}}, "rise_from_the_clean_face_eV": {"rev-vdW-DF2": -0.32, "r²SCAN+rVV10": -0.46, "optB88-vdW": -0.31, "RPBE": -0.29, "range": "0.17 eV, 49% of their mean size (0.15 eV without RPBE)", "signs": "agree"}, "in_rev-vdW-DF2": {"bonded": "O to 1 Si", "bonded_on_the_clean_face": "O to 1 Si", "bonds_to_the_slab_Å": {"O1–Si(l)": [1.65]}, "own_bonds_Å": {"O1–H2": 0.98}, "bader_charge_e": -0.83, "bader_charges_e": {"O1": -1.39, "H2": 0.56}, "work_function_eV": {"the_layer_alone": 4.65, "with_it": 4.7}, "structure_Å": "O1 0.00 0.00 4.05; H2 0.98 0.04 4.10; Si(l) -0.61 -0.19 2.52"}, "run_times": ["a search for a fragment's layers with the learned potential PET-MAD (104 atoms): 2,033 s on 16 vCPUs (AMD EPYC).", "anneals by molecular dynamics, and relaxations with a learned potential, and not DFT (96 atoms): 96 s on one shared H100.", "relaxations with a learned potential, and not DFT, 2 runs (96 to 98 atoms): 3 to 8 s each on one shared H100.", "rev-vdW-DF2 relaxation of a slab in our DFT code, 9 runs (96 to 98 atoms): 106 to 350 s each on 16 vCPUs (AMD EPYC, Intel Xeon).", "rev-vdW-DF2 single point on a slab in our DFT code, with a search for lower electronic states, 4 runs (96 to 98 atoms): 51 to 782 s each on 16 vCPUs (AMD EPYC, Intel Xeon).", "a search for a fragment's poses with the learned potential PET-MAD (98 atoms): 256 s on 16 vCPUs (Intel Xeon).", "r²SCAN+rVV10 single point on a slab in our DFT code, with a search for lower electronic states, 2 runs (96 to 98 atoms): 280 to 461 s each on 16 vCPUs (AMD EPYC, Intel Xeon).", "optB88-vdW single point on a slab in our DFT code, with a search for lower electronic states, 2 runs (96 to 98 atoms): 83 to 88 s each on 16 vCPUs (AMD EPYC, Intel Xeon).", "RPBE single point on a slab in our DFT code, with a search for lower electronic states, 2 runs (96 to 98 atoms): 63 to 107 s each on 16 vCPUs (Intel Xeon).", "rev-vdW-DF2 force constants of an adsorbate by finite differences in our DFT code (98 atoms): 510 s on 16 vCPUs (Intel Xeon)."]}